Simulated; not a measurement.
{"formula": "Fe10O9F11", "space_group": "P1", "property": "band gap", "method": {"name": "HSE06, without phonons or spin–orbit coupling", "program": "dft", "known_error": "In our tests on 44 magnetic insulators of 3d metals, HSE06 missed the measured gap, mostly an edge of absorption, by 0.7 eV on average, and was usually too wide."}, "notes": ["The least direct gap is taken within one spin.", "HSE06's band edges were sought on its k-mesh, at points where the ground state's bands lie at or near their edges, and where its own levels pointed to a narrower gap. So a place that symmetry doesn't fix is usually taken from those bands, and is only rough.", "Coordinates of k are in the reciprocal axes of the conventional cell.", "The remaining notes are on the crystal's structure and ground state.", "r²SCAN+U can choose the wrong magnetic order, or give one to a crystal that really has none."], "structure": {"cell": {"a": 4.664, "b": 4.687, "c": 15.292, "alpha": 90.35, "beta": 90.36, "gamma": 91.61}, "sites": [["Fe", "1a", 0, 0, 0], ["Fe", "1a", -0.0001, 0.0018, 0.8035], ["Fe", "1a", 0.4117, 0.5091, 0.1038], ["Fe", "1a", 0.4124, 0.502, 0.9019], ["Fe", "1a", 0.416, 0.5151, 0.7006], ["Fe", "1a", 0.4393, 0.4749, 0.31], ["Fe", "1a", 0.4655, 0.5005, 0.4948], ["Fe", "1a", 0.9204, 0.9457, 0.6096], ["Fe", "1a", 0.9484, -0.0084, 0.4024], ["Fe", "1a", 0.9899, 0.0144, 0.195], ["O", "1a", 0.1392, 0.7971, 0.7039], ["O", "1a", 0.1532, 0.81, 0.1002], ["O", "1a", 0.1547, 0.8054, 0.9017], ["O", "1a", 0.251, 0.2904, 0.4048], ["O", "1a", 0.262, 0.3104, 0.0022], ["O", "1a", 0.2621, 0.3105, 0.2024], ["O", "1a", 0.2629, 0.3083, 0.8008], ["O", "1a", 0.6304, 0.6693, 0.6036], ["O", "1a", 0.6519, 0.6863, 0.4], ["F", "1a", 0.1444, 0.7817, 0.5118], ["F", "1a", 0.1604, 0.7973, 0.293], ["F", "1a", 0.2274, 0.2798, 0.6036], ["F", "1a", 0.656, 0.7068, 0.0013], ["F", "1a", 0.6523, 0.7051, 0.803], ["F", "1a", 0.6627, 0.7065, 0.1989], ["F", "1a", 0.7399, 0.179, 0.5137], ["F", "1a", 0.7439, 0.1874, 0.705], ["F", "1a", 0.7581, 0.2051, 0.0992], ["F", "1a", 0.7545, 0.1939, 0.291], ["F", "1a", 0.76, 0.2017, 0.9016]], "relaxed_in": "r²SCAN+U (U = 2.5 eV on Fe)", "starting_structure": "a calculated one from the Materials Project"}, "values": {"band_gap_eV": 1.69, "gap_type": "indirect", "valence_top_at": "zone-boundary point k = (−0.5, 0.5, 0.5)", "conduction_bottom_at": "zone-boundary point k = (0, 0, 0.5)", "least_direct_gap_eV": 1.74, "least_direct_gap_at": "near k = (−0.2, 0.17, 0.5)", "sizes_of_the_largest_moments_within_atomic_spheres_μB": {"Fe": 3.93, "O": 0.3}}, "ground_state": {"method": "r²SCAN+U", "program": "dft", "energy_above_hull_meV_per_atom": 23, "band_gap_eV": 1.18, "magnetic_order": "ferrimagnetic"}, "notes_on_the_results": {"notes": ["Both edges belong to the majority spin."]}, "run_times": {"this_property": ["HSE06 single point with band energies (30 atoms, 30 k-points, bands at 8 k-points, spin-polarised): 2.2 min on 16 vCPUs (AMD EPYC)."]}}